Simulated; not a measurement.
{"formula": "RbK3Na2Bi2", "space_group": "P3m1", "property": "relaxed structure and formation energy", "method": {"name": "r²SCAN+rVV10", "program": "dft"}, "notes": ["A learned potential took the relaxation's first steps, and DFT finished it. No distortion of lower symmetry was looked for, except any that an order of spins or orbitals brings, so the crystal may be unstable against one.", "The hull is built from a list of measured and predicted phases of these elements, in the same method. Most of those were relaxed by a learned potential and then loosely by DFT, which in a few left the potential's cell as it was.", "Without spin–orbit coupling, which lowers free atoms of Tl, Pb, Bi and Po, the cohesive energy is too high.", "A label such as K1 counts that element's sites, in the structure's order.", "The formation energy is relative to bcc Rb, bcc K, bcc Na and rhombohedral Bi.", "Our list of phases has no other structure of this formula, so none was compared.", "Without spin–orbit coupling, the gap in r²SCAN+rVV10 of a compound of Pb, Bi or Po can be far wider than the real one, as it is in PbTe and Bi₂Te₃.", "With spin–orbit coupling a gap in r²SCAN+rVV10 is usually too narrow, so it needn't be nearer the real one than the gap without."], "caution": "Some of these results are doubtful; see the notes after them.", "structure": {"cell": {"a": 5.708, "c": 11.257}, "sites": [["Rb", "1a", 0, 0, 0], ["K", "1a", 0, 0, 0.3303], ["K", "1b", "1/3", "2/3", 0.4989], ["K", "1b", "1/3", "2/3", 0.8258], ["Na", "1c", "2/3", "1/3", 0.1749], ["Na", "1c", "2/3", "1/3", 0.659], ["Bi", "1a", 0, 0, 0.6604], ["Bi", "1b", "1/3", "2/3", 0.1699]], "relaxed_in": "r²SCAN+rVV10", "before_relaxation": {"source": "a calculated one from the Open Quantum Materials Database", "space_group": "P3m1", "cell": {"a": 5.742, "c": 11.427}, "sites": [["Rb", "1a", 0, 0, 0], ["K", "1a", 0, 0, 0.3325], ["K", "1b", "1/3", "2/3", 0.501], ["K", "1b", "1/3", "2/3", 0.8277], ["Na", "1c", "2/3", "1/3", 0.1725], ["Na", "1c", "2/3", "1/3", 0.6645], ["Bi", "1a", 0, 0, 0.663], ["Bi", "1b", "1/3", "2/3", 0.171]]}}, "values": {"formation_energy_eV_per_atom": -0.52, "energy_above_hull_meV_per_atom": 5, "cohesive_energy_eV_per_atom": 1.89, "band_gap_eV": 0.35, "gap_is_direct": true, "least_direct_gap_eV": 0.35, "density_g_per_cm3": 3.49, "volume_Å3_per_atom": 39.7, "magnetic_order": "none", "formation_energy_with_spin_orbit_eV_per_atom": -0.511, "band_gap_with_spin_orbit_eV": 0.0, "states_at_fermi_level_with_spin_orbit_per_eV_per_atom": null, "dimensions_of_bonding": 3, "is_polar": true, "nearest_neighbours_Å": {"Na–Bi": 3.3, "K–K": 3.68, "K–Bi": 3.7, "Rb–K": 3.72}, "neighbours": {"Rb": "4 K (1 at 3.72 and 3 at 3.83 Å), 4 Bi (3 at 3.81 and 1 at 3.82 Å) and 3 Na at 3.84 Å", "K1": "4 Bi (1 at 3.72 and 3 at 3.76 Å), 1 Rb at 3.72 Å, 3 Na at 3.73 Å and 3 K at 3.80 Å", "K2": "4 K (1 at 3.68 and 3 at 3.80 Å), 4 Bi (1 at 3.70 and 3 at 3.76 Å) and 3 Na at 3.76 Å", "K3": "1 K at 3.68 Å, 4 Bi (3 at 3.79 and 1 at 3.87 Å), 3 Na at 3.79 Å and 3 Rb at 3.83 Å", "Na1": "3 Bi at 3.30 Å, 3 K at 3.73 Å and 3 Rb at 3.84 Å", "Na2": "3 Bi at 3.30 Å and 6 K (3 at 3.76 and 3 at 3.79 Å)", "Bi1": "3 Na at 3.30 Å, 7 K (1 at 3.72, 3 at 3.76 and 3 at 3.79 Å) and 1 Rb at 3.82 Å", "Bi2": "3 Na at 3.30 Å, 5 K (1 at 3.70, 3 at 3.76 and 1 at 3.87 Å) and 3 Rb at 3.81 Å"}, "lowest_mixture_of_other_formulas": [{"formula": "KNa2Bi", "space_group": "Fm-3m", "share_of_atoms": 0.5, "formation_energy_eV_per_atom": -0.53, "structure_is_from": "the Materials Project"}, {"formula": "RbK2Bi", "space_group": "Fm-3m", "share_of_atoms": 0.5, "formation_energy_eV_per_atom": -0.521, "structure_is_from": "the Materials Project"}], "energy_above_that_mixture_meV_per_atom": 5}, "notes_on_the_results": {"notes": ["The values with spin–orbit coupling rest on a further run, with no atom moved. All the others leave it out. Its states at the Fermi level have no value with spin–orbit coupling, since the mesh of k-points doesn't resolve so few.", "With a gap as narrow as this crystal's, r²SCAN+rVV10 can put the wrong valley lowest, as it does in Ge.", "No moments survive from a start with parallel spins.", "The band gap is direct, at Γ.", "With spin–orbit coupling any gap is at most 0.05 eV."], "on_the_method": {"known_error": "On compounds with a large volume per atom in our tests, it missed measured formation enthalpies by 0.06 eV per atom and volumes by 1.7% on average. Its competing phases and elements may have used any of our builds. Put on one zero, their energies agreed within 0.13 meV per atom in nine of ten, but about one magnetic run in fifty ended in another state."}}, "run_times": {"relaxation_and_ground_state": ["The learned potential PET-MAD, first guess at the structure, which DFT may not use (8 atoms): 12 s on 4 vCPUs (Intel Xeon).", "r²SCAN+rVV10 single point, 4 runs (8 atoms): from 12 s (75 k-points, light settings) to 30 s (75 k-points, spin-polarised, light settings) on 4 vCPUs (Intel Xeon), summing to 70 s.", "r²SCAN+rVV10 relaxation, 2 runs (8 atoms): 6 s (75 k-points, 6 steps) and 15 s (196 k-points, 3 steps) on 16 vCPUs.", "r²SCAN+rVV10 single point with band energies (8 atoms, 108 k-points, bands at 68 k-points): 12 s on 16 vCPUs (Intel Xeon).", "r²SCAN+rVV10 single point with band energies (8 atoms, 108 k-points, bands at 3 k-points): 18 s on 4 vCPUs (Intel Xeon).", "r²SCAN+rVV10+SOC single point with band energies (8 atoms, 75 k-points, bands at 7 k-points): 9 s on 16 vCPUs (Intel Xeon).", "r²SCAN+rVV10+SOC single point with density of states (8 atoms, 75 k-points, 600-point k-mesh for the density of states): 1.7 min on 16 vCPUs (Intel Xeon).", "Together these used 45 vCPU-minutes."]}}